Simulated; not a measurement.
{"formula": "Cs7NbIn3As5", "space_group": "P-1", "property": "spin–orbit splittings at the band edges", "method": {"name": "r²SCAN with spin–orbit coupling", "program": "dft", "known_error": "In our tests on 11 semiconductors with no atom heavier than tellurium, r²SCAN's split-off energies were typically 5% under the measured ones (in Carrier and Wei, arXiv:cond-mat/0403409), while its gaps are usually too narrow, and its spin splittings have had only one test against measurement (Sakano et al., arXiv:1205.3005)."}, "notes": ["The bands, and so the gap, were made self-consistent with spin–orbit coupling, with no atom moved.", "The crystal has an inversion, which with time reversal keeps every level twofold, so no band's spins are split.", "Coordinates of k are in the reciprocal axes of the conventional cell.", "The remaining notes are on the crystal's structure and ground state.", "The gap in r²SCAN+rVV10 is typically 20 to 30% too narrow, by our tests."], "structure": {"cell": {"a": 8.802, "b": 9.618, "c": 14.737, "alpha": 85.31, "beta": 86.36, "gamma": 86.73}, "sites": [["Cs", "2i", 0.1755, 0.1376, 0.3581], ["Cs", "2i", 0.1923, 0.6838, 0.8743], ["Cs", "2i", 0.2425, 0.5114, 0.4669], ["Cs", "2i", 0.2537, 0.9934, 0.0262], ["Cs", "2i", 0.2679, 0.7529, 0.2531], ["Cs", "2i", 0.3047, 0.8376, 0.5983], ["Cs", "2i", 0.3047, 0.4228, 0.1128], ["Nb", "2i", 0.3553, 0.1061, 0.7716], ["In", "2i", 0.0693, 0.31, 0.8683], ["In", "2i", 0.0913, 0.2225, 0.6232], ["In", "2i", 0.3698, 0.4524, 0.7044], ["As", "2i", 0.0451, 0.4898, 0.7023], ["As", "2i", 0.0825, 0.0474, 0.7876], ["As", "2i", 0.3861, 0.2984, 0.876], ["As", "2i", 0.4102, 0.2058, 0.6092], ["As", "2i", 0.4859, 0.0993, 0.1919]], "relaxed_in": "r²SCAN+rVV10", "starting_structure": "a measured one from the Crystallography Open Database"}, "values": {"r²SCAN_gap_without_the_coupling_eV": 1.41, "r²SCAN_gap_with_the_coupling_eV": 1.4, "valence_top_at": "zone-boundary point k = (0, 0.5, 0.5)", "conduction_bottom_at": "near k = (−0.15, 0.19, 0.46)", "valence_spin_splitting_meV": 0, "valence_spin_splitting_coefficient_α_eV_Å": 0, "conduction_spin_splitting_meV": 0, "conduction_spin_splitting_coefficient_α_eV_Å": 0}, "ground_state": {"method": "r²SCAN+rVV10", "program": "dft", "energy_above_hull_meV_per_atom": 0, "magnetic_order": "none"}, "notes_on_the_results": {"notes": ["Without the coupling, neither edge is a threefold level that lies clear of the other bands, so no split-off energy is given."]}, "run_times": {"this_property": ["r²SCAN single point, 2 runs (32 atoms): 13 s (8 k-points) and 29 s (36 k-points) on 16 vCPUs (AMD EPYC).", "r²SCAN single point with band energies, 3 runs (32 atoms, 8 k-points): from 25 s (bands at 30 k-points) to 69 s (bands at 63 k-points) on 16 vCPUs (AMD EPYC), summing to 2.1 min.", "r²SCAN+SOC single point with band energies (32 atoms, 8 k-points, with a search for the band edges over many further k-points): 61 s on 16 vCPUs (AMD EPYC).", "Together these used 61 vCPU-minutes."]}}